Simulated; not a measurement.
{"formula": "VBr3", "space_group": "P-1", "property": "dielectric response", "method": {"name": "r²SCAN+U+rVV10 (U = 1 eV on V) finite displacements for the vibrations and the Born charges, by forces and Berry phases, and HSE06 perturbation theory for the electronic permittivity, at 0 K, in its magnetic order", "program": "dft", "known_error": "In our tests of this method on magnetic insulators in which HSE06 gave a value, most of them with a U, the electronic permittivity was typically 5% from the measured one (12 crystals, whose mean errors reached 10%), and the static one typically 7% (15, many measured at room temperature, whose mean errors reached 21%), but no tested crystal was made of layers or chains."}, "notes": ["Perturbation theory here doesn't take r²SCAN with spin, so the electronic permittivity is HSE06's, on the same structure.", "The indices and the reflectance, at normal incidence, hold well below the gap and above the vibrations, and the polarisability is by Clausius and Mossotti's relation. A single permittivity is a mean over directions, and the single index and the reflectance follow from the mean electronic permittivity. The principal indices are listed lowest first, and the birefringence is their spread.", "Tensors have x along a and y in the plane of a and b, and a Born tensor is that of the atom at its site's listed position, with a row for each direction of the field. An element's sites are numbered in the structure's order.", "The listed frequencies are harmonic, at Γ and transverse, with each degenerate set given once. Stability away from Γ wasn't calculated.", "The remaining notes are on the crystal's structure and ground state.", "In our tests on five chlorides and bromides, the gap in r²SCAN with a U was up to 1.5 eV too narrow.", "r²SCAN+U+rVV10 can choose the wrong magnetic order, or give one to a crystal that really has none.", "With a U, an order of the d orbitals can distort a crystal far more than it really does."], "caution": "Some of these results are doubtful; see the notes after them.", "values": {"static_permittivity": 6.36, "electronic_permittivity": 4.32, "ionic_permittivity": 2.05, "refractive_index": 2.08, "principal_refractive_indices": [1.902, 2.155, 2.165], "birefringence": 0.263, "reflectance_below_the_gap": 0.123, "electronic_polarisability_Å3_per_formula_unit": 13.8, "static_permittivity_tensor": [[7.65, -0.24, -0.34], [-0.24, 7.33, -0.53], [-0.34, -0.53, 4.11]], "electronic_permittivity_tensor": [[4.67, -0.04, -0.11], [-0.04, 4.62, -0.18], [-0.11, -0.18, 3.66]], "born_charges_e": [{"site": "V", "mean": 2.94, "tensor": [[3.64, -0.2, -0.25], [-0.19, 3.4, -0.41], [-0.26, -0.4, 1.79]]}, {"site": "Br1", "mean": -1.03, "tensor": [[-1.58, 0.56, 0.21], [0.57, -0.93, 0.33], [0.21, 0.3, -0.57]]}, {"site": "Br2", "mean": -0.95, "tensor": [[-0.58, 0.04, -0.34], [0.11, -1.69, 0.25], [-0.29, 0.25, -0.6]]}, {"site": "Br3", "mean": -0.96, "tensor": [[-1.48, -0.4, 0.38], [-0.48, -0.79, -0.17], [0.34, -0.15, -0.62]]}], "infrared_active_frequencies_cm-1": [78, 102, 109, 146, 153, 182, 219, 239, 300], "permittivity_that_each_adds": [0.0, 0.04, 0.07, 0.04, 0.01, 0.06, 0.8, 0.86, 0.17], "other_optical_frequencies_cm-1": [62, 64, 91, 112, 131, 137, 138, 144, 179, 222, 263, 265], "highest_polar_longitudinal_frequency_cm-1": 321}, "structure": {"cell": {"a": 6.395, "b": 6.395, "c": 7.148, "alpha": 90.1, "beta": 116.46, "gamma": 118.97}, "sites": [["V", "2i", 0.1714, 0.3291, 0.0008], ["Br", "2i", 0.0097, 0.4313, 0.2367], ["Br", "2i", 0.3057, 0.08, 0.2385], ["Br", "2i", 0.3384, 0.2735, 0.7612]], "relaxed_in": "r²SCAN+U+rVV10 (U = 1 eV on V)", "starting_structure": "a calculated one from the Materials Cloud three-dimensional crystals database, as copied in the data set Massive Atomic Diversity"}, "ground_state": {"method": "r²SCAN+U+rVV10", "program": "dft", "energy_above_hull_meV_per_atom": 0, "magnetic_order": "ferromagnetic", "kind_of_order_is_decided_in_this_method": false}, "notes_on_the_results": {"notes": ["Light that passes straight through the layers has indices of 2.142 and 2.165, which differ by 0.023.", "For a field straight across the layers the static permittivity is 4.11. Of the 2.05 that the ions add to the mean permittivity, 0.86 comes from the vibration at 239 cm⁻¹ (kinetic energy 72% V and 28% Br), 0.80 from that at 219 cm⁻¹ (76% V and 24% Br) and 0.17 from that at 300 cm⁻¹ (79% V and 21% Br). The polar vibrations' mean frequency, weighted by what each adds and taken over inverse squares, is 215 cm⁻¹. That leaves out those under 109 cm⁻¹, which together add only 0.04.", "The lowest optical vibration's kinetic energy is 100% Br, and the highest one's 79% V and 21% Br.", "Where the gap without exact exchange is narrow or closed, as it is here, HSE06's electronic permittivity can be far off.", "The structure's symmetry forbids piezoelectricity.", "For comparison, the crystal was relaxed again and calculated wholly in PBEsol, with a U of 2.4 eV on V, without dispersion forces. Its volume there is 4.7% larger. Its gap on the k-mesh is then 1.00 eV. That gives a mean electronic permittivity of 4.75 and a static one of 6.77, with the lowest vibration at 46 cm⁻¹. That relaxation, and any run in PBEsol with phonons or Berry phases, count in this record's times, but not in its values.", "The remaining notes are on the crystal's structure and ground state.", "The crystal's relaxation began in space group R-3 with 8 atoms in the primitive cell, and didn't keep that symmetry.", "Only estimates put some other structures of this formula higher, so one may still be lower. They rest partly on a stored DFT result in the DFT code's r²SCAN+U, shifted by a fit to the scale of the DFT code's r²SCAN+U+rVV10, and partly on structures that a learned potential relaxed, and DFT didn't.", "The magnetic order is undecided, since the lowest states are too close to rank with confidence.", "The gap depends on the order: in r²SCAN+U+rVV10 and on the same k-points, another state, with opposed spins and no net moment, has a gap that is 0.31 eV wider."]}, "run_times": {"this_property": ["r²SCAN+U+rVV10 finite-difference Γ-point phonons with their ground state (8 atoms, 5×5×5 k-mesh, spin-polarised): 6.0 min on 16 vCPUs (AMD EPYC).", "r²SCAN+U+rVV10 single point with Berry-phase polarisation, 25 runs (8 atoms, 6×6×6 k-mesh, spin-polarised): 16 to 40 s each on 16 vCPUs, summing to 13 min.", "HSE06 single point (8 atoms, 48 k-points, spin-polarised): 8.9 min on 16 vCPUs (AMD EPYC).", "HSE06 DFPT permittivity and Born charges with their ground state (8 atoms, 48 k-points, 4×4×4 k-mesh for the field's response in a reduced basis, 6×6×6 k-mesh for the sum of the electric susceptibility, 2×2×2 k-mesh for the exact exchange in that response, spin-polarised): 93 min on 32 vCPUs (AMD EPYC).", "PBEsol+U single point, 4 runs (8 atoms, spin-polarised): from 8 s (3×3×3 k-mesh, light settings) to 19 s (48 k-points) on 4 vCPUs (AMD EPYC), summing to 52 s.", "PBEsol+U search for the lowest filling of the orbitals, 2 runs (8 atoms, 12 k-points, spin-polarised, light settings): 6 to 21 s each on 4 vCPUs (AMD EPYC).", "PBEsol+U relaxation, 2 runs (8 atoms, spin-polarised): 17 s (180 k-points, 2 steps) and 28 s (80 k-points, 10 steps) on 16 vCPUs (AMD EPYC).", "PBEsol+U single point with band energies, 3 runs (8 atoms, 180 k-points, spin-polarised): from 13 s (bands at 32 k-points) to 24 s (bands at 340 k-points) on 16 vCPUs (AMD EPYC), summing to 54 s.", "PBEsol+U DFPT Γ-point phonons, permittivity and Born charges with their ground state (8 atoms, 5×5×5 k-mesh, 6×6×6 k-mesh for the field's response in a reduced basis, 384-point k-mesh for the sum of the electric susceptibility, spin-polarised): 7.7 min on 16 vCPUs (AMD EPYC).", "Together these used 60 vCPU-hours."]}}